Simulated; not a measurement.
{"formula": "CeAgGe", "space_group": "P6_3mc", "property": "magnetic ordering temperature, exchange couplings and magnons", "method": {"name": "r²SCAN fit to collinear orders' energies, with a classical Monte Carlo", "program": "The DFT code and UppASD 6.0.2", "known_error": "Our tests had too few crystals with such spins to give its error."}, "notes": ["These values belong to the calculated collinear order, which may well not be the real one, and another order would have others.", "The couplings are from the energies of collinear orders, with the relaxed crystal held. 13 runs were made, in cells of up to 24 atoms. The k-meshes have 32 to 196 points.", "The Curie–Weiss temperature is much rougher than an ordering temperature, and can have the wrong sign where couplings compete.", "With the same couplings, quantum spins S would have mean-field and Curie–Weiss temperatures (S + 1)/S times as large as these classical ones.", "The remaining notes are on the crystal's structure and ground state.", "r²SCAN leaves the 4f electron of trivalent Ce at the Fermi level, which can make an insulator a metal. A partly filled 4f shell has several states in r²SCAN, and a calculation can end in one that is up to 0.1 eV per atom above the lowest.", "In our tests on intermetallic compounds and pnictides of trivalent Ce, HSE06 closed so narrow a gap in about half, and widened it in most others. So the gap in r²SCAN can be too wide as well as too narrow, and the crystal may be a metal.", "r²SCAN can choose the wrong magnetic order, or give one to a crystal that really has none."], "caution": "Some of these results are doubtful; see the notes after them.", "structure": {"cell": {"a": 4.55, "c": 7.745}, "sites": [["Ce", "2a", 0, 0, 0], ["Ag", "2b", "1/3", "2/3", 0.2291], ["Ge", "2b", "1/3", "2/3", 0.7869]], "relaxed_in": "r²SCAN", "starting_structure": "a measured one from the Crystallography Open Database"}, "values": {"neel_temperature_K": null}, "ground_state": {"method": "r²SCAN", "program": "dft", "energy_above_hull_meV_per_atom": 0, "magnetic_order": "antiferromagnetic"}, "notes_on_the_results": {"notes": ["Because of the f moments of Ce, none of the figures below is given as a value.", "They are fitted to E = −Σ J e·e over pairs of unit vectors, so a positive J favours parallel spins. There are 4 couplings, out to 7.7 Å, which take in those of longer bonds. The fit misses the energies by 0.08 meV per spin, where those energies span 13 meV per spin. The spins are Ce 1.0 μB, by the orders' net moments. Spin–orbit coupling is left out, and the functional describes the f moments of Ce badly, so what follows may be far from the truth.", "The chief couplings in meV, each with the first atom's number of such neighbours and how their spins lie: Ce–Ce +6.06 (2 at 3.87 Å, parallel), −0.32 (6 at 4.55 Å, 67% opposed), −0.13 (12 at 5.98 Å, 67% opposed), +0.69 (2 at 7.75 Å, parallel).", "All of one atom's couplings add up to: Ce +14.7 meV. In such a sum each counts as positive where it favours this order. In the model, parallel spins lie 2.3 meV per spin above this order, with the structure held.", "Cooled in UppASD, the model ends in a spiral or canted state, 0.29 meV per spin below this order. That gain is 3.8% of the cooled state's energy. In that state the Ce–Ce pairs at 4.55 Å that are parallel in this order have a mean cosine of −0.50, and the Ce–Ce pairs at 5.98 Å that are parallel in this order have a mean cosine of −0.50.", "In a classical Monte Carlo (UppASD) the cooled state orders at 23 K, against 59 K in mean field. That state isn't the collinear order that was calculated. The Curie–Weiss temperature is +39 K."]}, "run_times": {"this_property": ["r²SCAN single point, 9 runs (spin-polarised): from 42 s (6 atoms, 196 k-points) to 4.3 min (12 atoms, 64 k-points) on 4 vCPUs (AMD EPYC), summing to 24 min.", "r²SCAN single point, 4 runs (24 atoms, spin-polarised): from 92 s (36 k-points) to 3.5 min (32 k-points) on 16 vCPUs (AMD EPYC), summing to 8.8 min.", "UppASD, classical Heisenberg Monte Carlo temperature scan with the model's ground state (4 spins and 44 couplings per cell, supercells of some thousands of spins): 25 s on 16 vCPUs (AMD EPYC).", "Together these used 4.1 vCPU-hours."]}}